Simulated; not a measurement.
{"formula": "ScPtBi", "space_group": "F-43m", "property": "optical response and colour of a metal", "method": {"name": "r²SCAN", "program": "dft", "known_error": "In our tests on 21 metals, its reflectance near 633 nm missed the measured one by 4 percentage points in the median, but by 19 to 28 in copper, TiN and AuAl₂, and in an earlier test by 38 in VN."}, "notes": ["The spectrum is that of independent particles, without local fields or spin–orbit coupling. The free electrons' damping isn't calculated, but taken as 0.1 eV. The transitions between bands are smeared by 0.1 eV, and their lifetimes, which would smooth peaks and dips, are left out.", "A reflectance is a flat surface's at normal incidence, and the colour is that of its mirror reflection in daylight. They and ε are means over polarisations. The film is free-standing and has that mean ε, and the sunlight is AM1.5G. The sphere is far smaller than the wavelength, and a value for a range is a mean over photon energy."], "caution": "Some of these results are doubtful; see the notes after them.", "values": {"unscreened_plasma_energy_of_free_electrons_eV": null, "lowest_plasmon_eV": null, "interband_onset_eV": null, "reflectance_percent": {"450 nm": 52, "550 nm": 49, "633 nm": 49, "650 nm": 49}, "permittivity_at_633_nm": {"ε1": 20, "ε2": 19}, "interband_ε2": {"0.5 eV": 10, "0.75 eV": 10, "1 eV": 10, "1.25 eV": 10, "1.5 eV": 10, "2 eV": 20, "3 eV": 17, "5 eV": 12}, "colour_CIELAB": {"L*": 76, "a*": 2, "b*": -3, "C*": 3}, "sunlight_absorbed_by_an_opaque_piece_percent": 54, "daylight_through_a_10_nm_film_percent": 20, "absorption_of_a_small_sphere_in_water_um2_per_um3": {"400 to 700 nm": 9.1, "700 to 1350 nm": 2.3}, "mean_interband_ε2_from_800_to_2500_nm": 10}, "structure": {"cell": {"a": 6.487}, "sites": [["Sc", "4a", 0, 0, 0], ["Pt", "4c", 0.25, 0.25, 0.25], ["Bi", "4b", 0.5, 0.5, 0.5]], "relaxed_in": "r²SCAN", "starting_structure": "a calculated one, made by putting other elements into a structure from the Materials Project or the Crystallography Open Database and relaxing it with the learned potential PET-OMat"}, "ground_state": {"method": "r²SCAN", "program": "dft", "energy_above_hull_meV_per_atom": 0, "magnetic_order": "none"}, "notes_on_the_results": {"notes": ["In this method it is a semimetal, whose few free carriers depend on how the Fermi level is smeared. Their plasma energy comes out about 0.3 eV, which is too rough to count as a value, and the plasmon gets none either.", "Up to 8 eV, the mean ε₂ of the transitions between bands has local peaks of 23 at 2.8 eV and 13 at 5.2 eV. It is already over 1 at 0.3 eV, the lowest energy that is looked at, so no onset is given.", "Between 0.5 and 5 eV, a small sphere of it in water absorbs with its most prominent peak at 4.40 eV, where its cross-section for each volume is 47 μm² per μm³ and ε is −0.04 + 8.5i. The sphere's plasmon needs ε₁ near −3.5 and a small ε₂.", "The remaining notes are on the crystal's structure and ground state.", "The ground state's bands, in r²SCAN, touch or overlap only slightly, and that functional can close a real gap."]}, "run_times": {"this_property": ["r²SCAN single point with independent-particle optics (3 atoms, 1,024 k-points, 30 empty bands): 3.1 min on 4 vCPUs (AMD EPYC)."]}}